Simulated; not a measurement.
{"formula": "WCrP", "space_group": "Pnma", "property": "orbital make-up of the electronic states", "method": {"name": "r²SCAN, with Löwdin's projections of the states", "program": "our DFT code", "known_error": "In our tests on 61 crystals, our DFT code and VASP agreed within 0.05 eV on a centre and 1 point on a share nine times in ten, but another choice of orbitals often changes a share by 10 to 60% of itself, and typically moves a centre by 0.1 eV, or by 0.3 for an early metal's d and 0.7 for a metal's p."}, "notes": ["Our DFT code projects the states on free atoms' orbitals, made orthogonal by Löwdin's method, and our own script averages over energy, so counts and shares are approximate.", "A shell's centre is the mean energy of the middle 80% of its filled states, over all its element's atoms, and its marks are the means around their 10% and 90% points. Its count includes its share of the bonds, so a formally empty shell has one too.", "Energies are from the Fermi level, and states are counted down to −17 eV. A shell may have gaps between its marks, so its centre is a mean and needn't be a level. Weight in a distant band can pull a mark far out, and the centre too.", "Densities of states are of both spins, and are converged to about 5%, except beside narrow peaks and in dips. Those at the Fermi level are averaged over about 0.1 eV, so beside a steep edge they take in its tail.", "The rest of the states lies in shells that aren't named, such as most elements' outer s, or in no orbital, as between the atoms. Most metals' empty p shells aren't projected on, so their neighbours' counts and shares take in part of that weight.", "These states are calculated without spin–orbit coupling, which would split W 5d.", "The remaining notes are on the crystal's structure and ground state.", "r²SCAN puts the magnetic metals Cr, Fe and Co too low in energy beside many of their compounds, so one that has been made can seem unstable, most of all where that element is among its competing phases.", "r²SCAN can give a metal moments that are too large, or that the real one lacks, and can choose the wrong order."], "caution": "The crystal's structure or ground state is in some doubt; see the notes after the results.", "values": {"filled_shells": {"W 5d": {"electrons_per_atom": 5.1, "centre_eV": -3.55, "lower_mark_eV": -7.7, "upper_mark_eV": -0.7}, "Cr 3d": {"electrons_per_atom": 5.4, "centre_eV": -2.4, "lower_mark_eV": -6.2, "upper_mark_eV": -0.5}, "P 3p": {"electrons_per_atom": 3.5, "centre_eV": -6.01, "lower_mark_eV": -8.0, "upper_mark_eV": -3.4}}, "states_at_the_fermi_level_per_eV_per_atom": 0.56, "mean_states_per_eV_per_atom_in_ranges_from_the_fermi_level": {"−1.5 to 0 eV": 0.71, "−0.3 to 0 eV": 0.56, "0 to 0.3 eV": 0.5, "0 to 1.5 eV": 0.74}, "shares_at_the_fermi_level_percent": {"Cr 3d": 48, "W 5d": 40, "P 3p": 5, "the rest": 7}, "states_at_the_fermi_level_per_eV_per_atom_of_its_element": {"W 5d": 0.67, "Cr 3d": 0.82, "P 3p": 0.082}}, "structure": {"cell": {"a": 6.241, "b": 3.409, "c": 7.207}, "sites": [["W", "4c", 0.0284, 0.25, 0.1609], ["Cr", "4c", 0.1437, 0.25, 0.5594], ["P", "4c", 0.2711, 0.25, 0.8636]], "relaxed_in": "r²SCAN", "starting_structure": "a calculated one from the Alexandria database"}, "ground_state": {"method": "r²SCAN", "program": "our DFT code", "energy_above_hull_meV_per_atom": 136, "magnetic_order": "antiferromagnetic"}, "notes_on_the_results": {"notes": ["Within 1.5 eV of the Fermi level the density of states, per eV and atom and averaged over about 0.1 eV, is highest (1.02) at the upper end of that range. Within 1.5 eV of the Fermi level it is lowest (0.44) at −1.40 eV.", "The remaining notes are on the crystal's structure and ground state.", "In its magnetic order, a distortion shifts atoms by up to 0.03 Å, which is averaged out in the structure that is given."]}, "run_times": {"this_property": ["Our DFT code, r²SCAN single point with density of states (24 atoms, 150 k-points, 1,026-point k-mesh for the density of states, spin-polarised): 7.1 min on 16 vCPUs (Intel Xeon)."]}}